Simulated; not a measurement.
{"property": "XPS core-level shifts at a defect", "host": "4H-SiC", "formula": "SiC", "space_group": "P6_3mc", "defect": "Ga on a site of Si next to an interstitial O", "symbol": "Ga_Si–O_i(+1)", "charge": 1, "series": ["Core-level shifts of Ga in 4H-SiC"], "method": "Every value is calculated by DFT, and not measured, in the plane-wave PAW program VASP 6.6.1. The cell has 160 sites, on a lattice from r²SCAN in our DFT code, with one mean-value k-point, a cutoff of 410 eV, a finer grid for the density than usual and the PAW files C, Ga_d_GW, O and Si_GW. The start is the lowest state of this charge in an earlier search of many sites, shapes and spins, in r²SCAN and HSE06. Its relaxation is in the meta-GGA r²SCAN, as a closed shell. That state's bonds, charges and core levels are used to choose at most three atoms, within 5.5 Å of the defect. On that structure, r²SCAN, the screened hybrid HSE06 and the GGA PBEsol give each one's binding energy as the difference of two total energies (ΔSCF), without and with a whole core hole. Its electron leaves the cell, the valence electrons relax, and the atoms and the other core electrons are held. The hole has no spin, and there is no spin–orbit coupling. Such an energy holds a constant of the PAW file, so only its shift is given, from a reference in the same supercell. Our own code aligns each cell with the perfect one by its far atoms' core levels, and takes out the potential of a charged defect's images, as Kumagai and Oba's point charges (Phys. Rev. B 89, 195205) in the crystal's calculated static permittivity. Bader charges are from critic2, with the smooth valence density summed in the whole density's basins, so they can differ from all-electron ones. The warm-ups start from neutral atoms' density, which in a charged cell draws a harmless warning from VASP's mixer (BRMIX).", "definitions": "A positive shift is to a higher binding energy. It's that between two peaks of one sample, with one Fermi level, in the limit of few defects. A defect that moves the Fermi level also moves all the peaks together, which isn't counted. A charged defect's own potential is counted, with no screening by free carriers or by a nearby defect of the other sign. The initial-state part is from the Kohn–Sham core level in the ground state, and the screening part is the rest, which is negative where the electrons screen the hole better than at the reference. The final state is the one that an SCF with a closed shell reached, and there are no satellites, widths or intensities. Few atoms lie beside a dilute defect, so a shift doesn't show that its peak could be seen. A small v is a vacancy.", "lab_check": "This method missed its lab check, whose mark was a mean miss of 25%. On 36 shifts of a host's atom with one or two known bonds changed, r²SCAN's mean miss was 0.63 eV, or 56% of the measured shifts' mean size (59% in HSE06 and 52% in PBEsol). Of the 34 that were measured at 0.3 eV or more, it gave 33 the right sign and 1 almost no shift, but it gave the smaller shift of Si–H in silicon the wrong sign. All are lines of O, C, Si, Ge or As, so no metal's line was checked, and none was measured at a lone defect in a bulk crystal. They are of the same bond at a surface, at an interface or in a film, where its strain, screening and charge differ. Our shift was too large in 13 of the 14 where our defect was charged (mostly O–H), and too small in 15 of the 22 where it was neutral. On 6 shifts between two forms of a guest, mostly in heavily doped or implanted samples, r²SCAN's mean miss was 2.55 eV (89%), with every sign right. Most of that miss is from two shifts in SiO₂ between forms of opposite charge, which it made about 2.5 times too large.", "known_error": "In our tests in r²SCAN, a cell about twice as large moved 35 shifts at 16 charged defects by a mean 0.02 eV (1.5% of their mean size) and at most 0.08, and 12 shifts at 6 neutral ones by a mean 0.04 eV (6%) and at most 0.15, at a deep defect in silicon. A cutoff of 600 eV with harder PAW files for the light elements moved 20 shifts by a mean 0.01 eV (0.7%). Like atoms' core levels in the perfect cells differ by up to 0.04 eV, and mostly by under 0.01, so a shift of under 0.1 eV means little. Searching 61 defects again, with three times the random moves, found a lower state at 7 of their 183 stable charges (4%).", "lines": [{"line": "Ga 2p", "atom": "Ga1", "which": "the defect's own Ga", "neighbours_in_r²SCAN": "3 C at 1.93 to 1.97 Å and 1 O at 2.08 Å", "Bader_charge_in_r²SCAN_e": 1.3, "against": "the line of Ga_Si(-1) in the same crystal", "shift_eV": {"r²SCAN": 1.78, "HSE06": 1.8, "PBEsol": 1.68}, "agreement_between_methods": "The three methods agree on the sign. They span 0.12 eV, or 7% of their mean size.", "parts_in_r²SCAN_eV": {"initial_state": 1.74, "screening": 0.04}, "alignment_and_images_included_in_r²SCAN_eV": 0.71, "reference_sites_in_r²SCAN": [{"neighbours": "4 C at 2.00 to 2.01 Å", "Bader_charge_e": 1.25}]}, {"line": "O 1s", "atom": "O2", "which": "the defect's own O", "neighbours_in_r²SCAN": "1 C at 1.31 Å, 1 Si at 1.69 Å and 1 Ga at 2.08 Å", "Bader_charge_in_r²SCAN_e": -1.44, "against": "the line of O_C(+2) in the same crystal", "no_value": {"r²SCAN": "With the core hole, the far atoms feel about half of the usual charge or less, by a rough test of ours. So unless a filled defect level is only polarised, the valence band may have given the defect much of an electron, leaving a hole spread over the cell, whose energy this cell can't give."}}, {"line": "C 1s", "atom": "C3", "which": "the C whose bonds the defect changes most, or one of several such, which is on or near a site of its own, 1.3 Å from the nearest part of the defect", "neighbours_in_r²SCAN": "1 O at 1.31 Å and 2 Si at 1.84 Å", "Bader_charge_in_r²SCAN_e": -0.51, "against": "the line of C on the same kind of site in the perfect crystal", "no_value": {"r²SCAN": "With the core hole, a level was partly filled."}}], "structure_in_r²SCAN": {"shape": "One Ga lies 0.32 Å from a 4-fold site of Si, with 3 C at 1.93 to 1.97 Å and 1 O at 2.08 Å. One O lies 0.75 Å from a 4-fold site of C, with 1 C at 1.31 Å, 1 Si at 1.69 Å and 1 Ga at 2.08 Å. Those two atoms are 2.08 Å apart. Of the host's other atoms, these have drawn apart: C–Si from 1.90 to 2.66 Å. The site of Si that holds Ga is of kind 1 of 2, which has 4 C at 1.88 to 1.89 Å in the perfect crystal. The site of C that holds C and O is of kind 1 of 2, which has 4 Si at 1.88 to 1.90 Å in the perfect crystal.", "largest_force_eV_per_Å": 0.02, "triplet_above_the_closed_shell_at_this_structure_and_k_point_eV": 0.69, "nearest_and_most_shifted_atoms": {"columns": "atom, x, y and z (Å from the defect's middle), Bader charge (e), and initial-state shift (eV; C 1s, Ga 2p, O 1s and Si 2p) from its own site in the perfect crystal, or for one of the defect's own atoms from its reference", "rows": ["Ga1 -0.002 0.819 0.641 +1.30 +1.74", "O2 0.002 -0.819 -0.641 -1.44 -0.86", "C3 -0.004 -1.718 0.314 -0.51 +3.82", "Si4 -0.008 -1.189 -2.292 +2.87 +1.00", "C5 -1.657 1.468 -0.107 -2.50 +0.12", "C6 1.653 1.472 -0.106 -2.50 +0.13", "C7 -0.002 0.449 2.571 -2.44 +0.61", "C8 -0.005 0.593 -2.689 -2.77 +0.23", "Si9 1.696 -2.286 0.735 +2.79 +0.44", "Si10 -1.704 -2.300 0.725 +2.79 +0.45", "C11 1.530 -2.153 -2.608 -2.78 +0.52", "C12 -1.543 -2.158 -2.607 -2.78 +0.53", "Si13 -1.569 3.198 0.564 +2.78 +0.21", "Si14 1.570 3.204 0.563 +2.78 +0.19", "Si15 -0.002 2.276 3.119 +2.75 +0.40", "Si16 1.557 1.422 -1.973 +2.78 +0.22", "C17 3.059 -1.280 -0.032 -2.75 +0.62", "C18 -3.066 -1.287 -0.037 -2.75 +0.62", "C19 1.541 -3.973 -0.044 -2.71 +0.67", "C20 -1.557 -3.994 -0.042 -2.71 +0.65"]}, "references": {"Ga_Si(-1)": "One Ga lies on a 4-fold site of Si, with 4 C at 2.00 to 2.01 Å. The site of Si that holds Ga is of kind 2 of 2, which has 4 C at 1.89 to 1.90 Å in the perfect crystal.", "O_C(+2)": "One O lies on a 4-fold site of C, with 4 Si at 2.00 to 2.02 Å. The site of C that holds O is of kind 1 of 2, which has 4 Si at 1.88 to 1.90 Å in the perfect crystal."}, "primitive_cell_Å": ["3.0779 0.0000 0.0000", "-1.5390 2.6655 0.0000", "0.0000 0.0000 10.0772"], "supercell_matrix": [[0, 4, 0], [2, -1, -1], [-5, -2, 0]], "nearest_image_Å": 12.3}, "run_times": ["r²SCAN relaxation in VASP, with core levels and a triplet's single point, 3 runs (160 to 161 atoms): 367 to 684 s each on 16 vCPUs (AMD EPYC).", "r²SCAN relaxation of the perfect cell in VASP, with core levels (160 atoms): 178 s on 16 vCPUs (AMD EPYC).", "r²SCAN single point in VASP, and its Bader charges in critic2, 4 runs (160 to 161 atoms): 277 to 429 s each on 16 vCPUs (AMD EPYC, Intel Xeon).", "r²SCAN single points without a core hole and with each, in VASP, from a semilocal warm-up, 4 runs (160 to 161 atoms): 241 to 2,230 s each on 16 vCPUs (AMD EPYC, Intel Xeon).", "HSE06 single point without a core hole, in VASP, from a semilocal warm-up, 3 runs (160 to 161 atoms): 517 to 788 s each on 16 vCPUs (AMD EPYC, Intel Xeon).", "HSE06 single point with a core hole, in VASP, from a semilocal warm-up, 4 runs (160 to 161 atoms): 405 to 647 s each on 16 vCPUs (AMD EPYC, Intel Xeon).", "PBEsol single points without a core hole and with each, in VASP, from a semilocal warm-up, 3 runs (160 to 161 atoms): 139 to 360 s each on 16 vCPUs (AMD EPYC, Intel Xeon).", "PBEsol single point without a core hole, in VASP, from a semilocal warm-up (160 atoms): 79 s on 16 vCPUs (AMD EPYC)."]}